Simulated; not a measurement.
{"property": "hyperfine couplings of a paramagnetic defect, as ESR and ENDOR would see them", "host": "3C-SiC", "formula": "SiC", "defect": "Al on a site of Si next to a vacancy of C", "symbol": "Al_Si–v_C", "charge": 0, "spin_S": "1/2", "method": "Every coupling is calculated by DFT, and not measured, in the plane-wave PAW program VASP 6.6.1 (a patched build), with the tensors as in Szász, Hornos, Marsman and Gali (Phys. Rev. B 88, 075202). Each is under its method's name: the screened hybrid HSE06; DD-PBE0, an unscreened hybrid with a share of 1/ε∞ = 0.153 of exact exchange (with ε∞ from r²SCAN in our DFT code); the meta-GGA r²SCAN; or the GGA PBEsol. With less exact exchange a trapped carrier tends to spread further. The cell has 216 sites, on r²SCAN's lattice from our DFT code, with the Γ point alone, a cutoff of 400 eV and the PAW files Al_GW, C and Si_GW. The starting structure and the spin came from an earlier search over sites, shapes and spins, in r²SCAN and HSE06 in our DFT code. HSE06 relaxed it at that spin, aiming at forces under 0.05 eV/Å. Each method was then made self-consistent at that one structure and spin, from HSE06's orbitals. The contact term includes VASP's perturbative term for the core's polarisation at C, which VASP finds with a GGA's potential in every method. It leaves out the frozen core's polarisation at Al and Si. The calculation is scalar-relativistic, with no spin–orbit coupling, and so has no g shift and no orbital term. It has no vibrations either. Nuclear spins, moments and abundances are from EasySpin's table, after Stone (IAEA INDC(NDS)-0658 and 0650).", "lab_check": "For nuclei other than transition-metal guests' own, the method passed its check against 73 measured couplings of 45 centres: HSE06's median error in a coupling's size was 7%, with 65 within 30%. DD-PBE0's was 7%, r²SCAN's 10% and PBEsol's 19%. HSE06's median error in 16 measured quadrupole couplings' sizes was 8%, and 58 of 71 centres had the point group of their source's model. Signs weren't checked, and many of the measured values were read from abstracts or from others' tables. Another 8 measured centres have no finished calculation.", "known_error": "In tests in HSE06 on a few centres, the largest coupling of the atom with the most spin changed by up to 7% in a cell twice as large (5 centres, in SiC, AlN, Si₃N₄ and HfO₂), by up to 3% with a higher cutoff and finer grids (9 centres), and by under 1% when relaxed further (10). In the first two of those tests, weaker couplings changed by up to 11% and 6%. All of those were at the Γ point. For five more centres in smaller cells of InGaZnO₄, In₂O₃ and ZnO, three of them at a mean-value point, the higher cutoff and finer grids changed none by over 4%. In narrower gaps the spin reaches further, and the errors are larger: for Se⁺ in Si, in PBEsol, 512 sites on a mesh changed the nearest Si's coupling by about 20%, and a weaker one by over a factor of two. Each PAW file was tested on a few small radicals or free ions, against all-electron X2C in PySCF in the same functional, with the coupling's operator by our own code. Each isotope below has VASP's error in a for the worst test with s-like spin, and for the worst with pure p or d spin, whose a comes from polarisation alone, where there was such a test. Those errors are percentages of the all-electron HSE06 value, and a positive one lies on the side away from zero. With p or d spin, much of r²SCAN's and PBEsol's difference from HSE06 in a is this error in the core's treatment, so b and the atoms' spins compare the functionals more fairly. The field gradients weren't tested in that way. Quadrupole couplings of B, Zn, Ga, Ge and In may be somewhat off. Searching 61 defects again, with three times the random moves, found a lower state at 7 of their 183 stable charges (4%).", "definitions": "Couplings are for H = S·A·I, with the state's whole spin S, and include the sign of the isotope's magnetic moment. The isotropic part a is the contact term. The axial part b is half of the dipolar principal value of largest size, so an axial tensor has a + 2b along its axis and a − b across it. At g = 2, 28.0 MHz splits a line by 1 mT. Vzz is the electric field gradient's principal value of largest size, and η is |Vxx − Vyy|/|Vzz|. In the methods other than HSE06, b and Vzz are from the principal values whose axes lie nearest to HSE06's. An atom's spin is the net spin, in electrons, of all the space that is nearer to it than to any other atom, so a vacancy's is shared among its neighbours. The parts by angular momentum are those within its PAW sphere, which misses much of a diffuse orbital and can take in some of a neighbour's. Places are in Å from the defect's middle. They and the axes are in the Cartesian frame of the primitive cell below. A small v is a vacancy.", "notes": ["In PBEsol most of the spin has spread or moved to other atoms than HSE06's, as when the level falls in a band, so the values there aren't of the same state.", "The quadrupole coupling of Al may be somewhat too small, through its PAW file.", "No mesh was run in this host to show the one k-point's error. In most centres in 4H-SiC a mesh moves some shell's coupling by over a tenth in PBEsol, so some here are probably as rough."], "structure_in_HSE06": {"in_words": "One Al lies on a 4-fold site of Si, with 3 C at 1.96 to 1.97 Å. A 4-fold site of C is empty, 1.88 Å from the Al.", "atoms_as_element_x_y_z_spin": ["Al -0.54 -0.54 -0.55 0.03", "Si 1.57 -0.54 1.71 0.11", "Si -0.54 1.57 1.71 0.11", "C -1.67 0.60 -1.67 0.01", "C 0.60 -1.67 -1.67 0.01", "C -1.66 -1.66 0.61 0.01", "Si 1.66 1.65 -0.64 0.37"]}, "spin_on_all_atoms_by_element": {"HSE06": {"Al": 0.03, "C": 0.28, "Si": 0.69}, "DD-PBE0": {"Al": 0.03, "C": 0.28, "Si": 0.69}, "r²SCAN": {"Al": 0.02, "C": 0.28, "Si": 0.7}, "PBEsol": {"Al": 0.0, "C": 0.26, "Si": 0.74}}, "isotopes": {"²⁷Al": {"I": "5/2", "γ/2π_MHz/T": 11.103, "Q_barn": 0.1466, "natural_abundance_percent": 100.0, "tests_on_radicals": {"with s-like spin": {"all_electron_a_in_HSE06_MHz": 640, "VASP's_error_percent": {"HSE06": -1, "r²SCAN": -5, "PBEsol": 0}}, "with pure p spin": {"all_electron_a_in_HSE06_MHz": -118, "VASP's_error_percent": {"HSE06": 4, "r²SCAN": 11, "PBEsol": -4}}, "VASP's_error_in_b_in_HSE06_percent": 0}}, "²⁹Si": {"I": "1/2", "γ/2π_MHz/T": -8.465, "natural_abundance_percent": 4.6832, "tests_on_radicals": {"with s-like spin": {"all_electron_a_in_HSE06_MHz": -416, "VASP's_error_percent": {"HSE06": 1, "r²SCAN": -5, "PBEsol": 2}}, "with pure p spin": {"all_electron_a_in_HSE06_MHz": -145, "VASP's_error_percent": {"HSE06": 3, "r²SCAN": -15, "PBEsol": 8}}, "VASP's_error_in_b_in_HSE06_percent": -1}}, "¹³C": {"I": "1/2", "γ/2π_MHz/T": 10.708, "natural_abundance_percent": 1.07, "tests_on_radicals": {"with s-like spin": {"all_electron_a_in_HSE06_MHz": 288, "VASP's_error_percent": {"HSE06": 1, "r²SCAN": 9, "PBEsol": 5}}, "with pure p spin": {"all_electron_a_in_HSE06_MHz": 83.2, "VASP's_error_percent": {"HSE06": 5, "r²SCAN": 40, "PBEsol": 19}}, "VASP's_error_in_b_in_HSE06_percent": 3}}}, "about_the_shells": "No symmetry was imposed on the runs. The approximate point group has those of the crystal's operations that keep the nearby atoms within 0.07 Å (0.2 Å in a flexible network, if its bonds match), and the main spins and their couplings within 15%, in HSE06 or on a mesh if one was run. Spins and tensors are averaged over it, since the supercell and its k-point often have less symmetry than the defect. Where they split like nuclei by more than that, the group found is too low. A shell is the nuclei of one element that lie about as far from the defect's middle and whose principal values match within about 5% of the largest, by symmetry or by chance. Its values are their mean, and its place, neighbours and axis are those of one of them. Only the defect's own atoms, those with the most spin and the most strongly coupled are given, and none that lies nearly as close to the defect's image in the next cell. The values are for one frozen structure, whose spin can be gathered on fewer atoms than ESR finds. A real centre that hops or tunnels between like distortions shows their average, and one on another of the host's sites may differ.", "approximate_point_group": "Cs", "shells": [{"nucleus": "²⁷Al", "count": 1, "role": "the defect's own", "place_Å": "-0.54 -0.54 -0.55", "from_the_nearest_atom_with_the_most_spin_Å": 3.1, "neighbours": "3 C at 1.96 to 1.97 Å", "spin_on_each_atom": {"HSE06": 0.028, "DD-PBE0": 0.026, "r²SCAN": 0.019, "PBEsol": 0.001}, "spin_in_its_sphere_in_HSE06": {"s": -0.002, "p": -0.003, "d": 0.006}, "isotropic_a_MHz": {"DD-PBE0": -11.0, "r²SCAN": -11.9}, "axial_b_MHz": {"HSE06": 1.29, "DD-PBE0": 1.11, "r²SCAN": 1.34, "PBEsol": -0.24}, "principal_values_in_HSE06_MHz": [-16.2, -14.2, -11.3], "axis_of_b_in_HSE06": "0.64 0.64 -0.42", "quadrupole_coupling_eQVzz/h_MHz": {"HSE06": 22.7, "DD-PBE0": 22.4, "r²SCAN": 21.5, "PBEsol": 22.4}, "η_in_HSE06": 0.06}, {"nucleus": "²⁹Si", "count": 1, "role": "the one with the most spin in HSE06", "place_Å": "1.66 1.65 -0.64", "neighbours": "3 C at 1.87 to 1.90 Å", "spin_on_each_atom": {"HSE06": 0.369, "DD-PBE0": 0.34, "r²SCAN": 0.35, "PBEsol": 0.04}, "spin_in_its_sphere_in_HSE06": {"s": 0.04, "p": 0.138, "d": 0.003}, "isotropic_a_MHz": {"DD-PBE0": -319, "r²SCAN": -363}, "axial_b_MHz": {"HSE06": -46.5, "DD-PBE0": -43.1, "r²SCAN": -43.7, "PBEsol": -4.96}, "principal_values_in_HSE06_MHz": [-446, -308, -306], "axis_of_b_in_HSE06": "0.59 0.59 -0.54"}, {"nucleus": "²⁹Si", "count": 2, "place_Å": "-0.54 1.57 1.71", "from_the_nearest_atom_with_the_most_spin_Å": 3.22, "neighbours": "3 C at 1.86 to 1.91 Å", "spin_on_each_atom": {"HSE06": 0.108, "DD-PBE0": 0.107, "r²SCAN": 0.11, "PBEsol": 0.031}, "spin_in_its_sphere_in_HSE06": {"s": 0.009, "p": 0.027, "d": 0.008}, "isotropic_a_MHz": {"DD-PBE0": -83.8, "r²SCAN": -96.7}, "axial_b_MHz": {"HSE06": -10.3, "DD-PBE0": -10.1, "r²SCAN": -10.9, "PBEsol": -2.22}, "principal_values_in_HSE06_MHz": [-107, -77.2, -75.0], "axis_of_b_in_HSE06": "-0.61 0.73 0.32"}, {"nucleus": "¹³C", "count": 2, "place_Å": "-1.66 0.52 2.76", "from_the_nearest_atom_with_the_most_spin_Å": 4.88, "neighbours": "4 Si at 1.86 to 1.89 Å", "spin_on_each_atom": {"HSE06": 0.037, "DD-PBE0": 0.036, "r²SCAN": 0.036, "PBEsol": 0.009}, "spin_in_its_sphere_in_HSE06": {"s": 0.004, "p": 0.018}, "isotropic_a_MHz": {"DD-PBE0": 25.6, "r²SCAN": 29.8}, "core's_part_of_a_in_HSE06_MHz": -3.25, "axial_b_MHz": {"HSE06": 3.53, "DD-PBE0": 3.44, "r²SCAN": 3.46, "PBEsol": 0.49}, "principal_values_in_HSE06_MHz": [31.5, 21.0, 20.8], "axis_of_b_in_HSE06": "0.74 0.25 -0.62"}, {"nucleus": "²⁹Si", "count": 2, "place_Å": "3.82 1.64 -2.74", "from_the_nearest_atom_with_the_most_spin_Å": 3.02, "neighbours": "4 C at 1.87 to 1.89 Å", "spin_on_each_atom": {"HSE06": 0.017, "DD-PBE0": 0.017, "r²SCAN": 0.016, "PBEsol": 0.007}, "spin_in_its_sphere_in_HSE06": {"s": 0.003, "p": 0.005, "d": 0.004}, "isotropic_a_MHz": {"DD-PBE0": -22.4, "r²SCAN": -23.2}, "axial_b_MHz": {"HSE06": -2.29, "DD-PBE0": -2.06, "r²SCAN": -2.1, "PBEsol": 0.1}, "principal_values_in_HSE06_MHz": [-28.4, -21.9, -21.2], "axis_of_b_in_HSE06": "0.45 0.78 -0.43"}, {"nucleus": "¹³C", "count": 2, "place_Å": "0.54 2.74 -1.67", "from_the_nearest_atom_with_the_most_spin_Å": 1.87, "neighbours": "4 Si at 1.87 to 1.89 Å", "spin_on_each_atom": {"HSE06": 0.045, "DD-PBE0": 0.042, "r²SCAN": 0.041, "PBEsol": 0.006}, "spin_in_its_sphere_in_HSE06": {"s": 0.003, "p": 0.02}, "isotropic_a_MHz": {"DD-PBE0": 15.0, "r²SCAN": 19.7}, "core's_part_of_a_in_HSE06_MHz": -3.92, "axial_b_MHz": {"HSE06": 4.42, "DD-PBE0": 4.2, "r²SCAN": 4.23, "PBEsol": 0.52}, "principal_values_in_HSE06_MHz": [28.1, 14.9, 14.7], "axis_of_b_in_HSE06": "0.05 0.73 -0.68"}, {"nucleus": "²⁹Si", "count": 1, "place_Å": "3.81 3.81 -0.55", "from_the_nearest_atom_with_the_most_spin_Å": 3.04, "neighbours": "4 C at 1.88 to 1.90 Å", "spin_on_each_atom": {"HSE06": 0.013, "DD-PBE0": 0.014, "r²SCAN": 0.013, "PBEsol": 0.01}, "spin_in_its_sphere_in_HSE06": {"s": 0.002, "p": 0.004, "d": 0.002}, "isotropic_a_MHz": {"DD-PBE0": -17.0, "r²SCAN": -17.6}, "axial_b_MHz": {"HSE06": -1.7, "DD-PBE0": -1.74, "r²SCAN": -1.74, "PBEsol": -0.94}, "principal_values_in_HSE06_MHz": [-21.4, -16.5, -16.1], "axis_of_b_in_HSE06": "-0.44 -0.44 0.78"}, {"nucleus": "¹³C", "count": 1, "place_Å": "2.71 2.71 0.54", "from_the_nearest_atom_with_the_most_spin_Å": 1.9, "neighbours": "4 Si at 1.88 to 1.90 Å", "spin_on_each_atom": {"HSE06": 0.023, "DD-PBE0": 0.022, "r²SCAN": 0.019, "PBEsol": 0.007}, "spin_in_its_sphere_in_HSE06": {"s": 0.002, "p": 0.009}, "isotropic_a_MHz": {"DD-PBE0": 14.2, "r²SCAN": 16.5}, "core's_part_of_a_in_HSE06_MHz": -1.56, "axial_b_MHz": {"HSE06": 2.33, "DD-PBE0": 2.17, "r²SCAN": 2.01, "PBEsol": 0.2}, "principal_values_in_HSE06_MHz": [17.4, 10.5, 10.3], "axis_of_b_in_HSE06": "0.67 0.67 -0.34"}], "agreement_between_methods": {"about": "Each is against HSE06. The overlap is 1 − Σ|s − s′|/Σ(|s| + |s′|) over all atoms, and is 1 where their spins are the same. The counts and the mean are over the shells above that have a principal value of 5 MHz or more in HSE06, and the mean is of the changes' sizes, in the principal value whose axis lies nearest to that of HSE06's largest.", "DD-PBE0": {"overlap_of_the_atoms'_spins": 0.96, "shells_with_the_same_sign_of_a": "8 of 8", "same_strongest_shell": true, "mean_change_in_the_largest_principal_value_percent": 9}, "r²SCAN": {"overlap_of_the_atoms'_spins": 0.95, "shells_with_the_same_sign_of_a": "8 of 8", "same_strongest_shell": true, "mean_change_in_the_largest_principal_value_percent": 8}, "PBEsol": {"overlap_of_the_atoms'_spins": 0.27, "shells_with_the_same_sign_of_a": "8 of 8", "same_strongest_shell": true, "mean_change_in_the_largest_principal_value_percent": 81}}, "host_crystal": {"space_group": "F-43m", "primitive_cell_Å": ["2.1783 -2.1783 0.0000", "-2.1783 0.0000 -2.1783", "2.1783 2.1783 0.0000"], "supercell_matrix": [[-3, 0, 3], [-3, 0, -3], [-3, -6, -3]], "nearest_image_Å": 13.1}, "run_times": ["a rough start in PBEsol or PBEsol+U, an HSE06 relaxation, and the couplings in HSE06 and then in the three other methods, in VASP (215 atoms): 8,890 s on 16 vCPUs (AMD EPYC)."]}